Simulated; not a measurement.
{"formula": "Mg2Au", "space_group": "P-62m", "property": "Bader charges", "method": {"name": "r²SCAN, with Bader's analysis of the density", "program": "our DFT code", "known_error": "In our tests on over 100 crystals, our DFT code's and VASP's mean charges of an element differed by 0.01 e in the median, and by about 0.3 e at most, in perchlorates, where our DFT code's match a calculation with all the electrons."}, "notes": ["Sites are numbered by element in the order of the structure's list, and are given only where an element's atoms differ by 0.05 e or more.", "A Bader charge is not an oxidation state: in a salt it's usually smaller, and in an alloy it also counts how the atoms share the space.", "Our own script averages the atoms' charges, and gives any maximum of the density on a bond between two like atoms of a non-metal or metalloid to those atoms.", "Electrons between the atoms, as in an electride, count as an atom's unless the density has a maximum there.", "The values leave out spin–orbit coupling."], "structure": {"cell": {"a": 7.178, "c": 3.949}, "sites": [["Mg", "3f", 0.4045, 0, 0], ["Mg", "3g", 0.7432, 0, 0.5], ["Au", "1a", 0, 0, 0], ["Au", "2d", "1/3", "2/3", 0.5]], "relaxed_in": "r²SCAN", "starting_structure": "a calculated one from the Alexandria database"}, "values": {"mean_charges_e": {"Mg": 1.52, "Au": -3.04}, "charges_of_unlike_sites_e": {"Au1": -3.45, "Au2": -2.83}, "mean_basin_volumes_Å3": {"Mg": 7.0, "Au": 44.7}}, "ground_state": {"method": "r²SCAN", "program": "our DFT code", "energy_above_hull_meV_per_atom": 14, "magnetic_order": "none"}, "notes_on_the_results": {"notes": ["The remaining notes are on the crystal's structure and ground state.", "The crystal lies 14 meV per atom above another structure of this formula, a measured one (COD 1510233) in space group Pnma."]}, "run_times": {"this_property": ["Our DFT code, r²SCAN single point with Bader charges (9 atoms, 637 k-points): 14 s on 4 vCPUs (AMD EPYC)."]}}